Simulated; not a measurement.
{"formula": "Ba2MgSb2", "space_group": "Ibam", "property": "electronic permittivity and Born charges", "method": {"name": "HSE06 perturbation theory, with the ions held, on the structure from r²SCAN+rVV10", "program": "dft", "known_error": "In our tests of HSE06 on 19 crystals without moments, the electronic permittivity was typically 2% from the measured one, and at worst 35% too low."}, "notes": ["The indices and the reflectance, at normal incidence, hold well below the gap and above the vibrations, and the polarisability is by Clausius and Mossotti's relation. A single permittivity is a mean over directions, and the single index and the reflectance follow from the mean electronic permittivity. The principal indices are listed lowest first, and the birefringence is their spread.", "Tensors have x along a and y in the plane of a and b, and a Born tensor is that of the atom at its site's listed position, with a row for each direction of the field.", "The structure's stability wasn't tested in HSE06.", "The values leave out spin–orbit coupling.", "The remaining notes are on the crystal's structure and ground state.", "Without spin–orbit coupling, a narrow gap in r²SCAN+rVV10 of a compound of Sb, Te, Hg or Tl can be too wide as well as too narrow."], "caution": "Some of these results are doubtful; see the notes after them.", "structure": {"cell": {"a": 7.424, "b": 14.312, "c": 7.047}, "sites": [["Ba", "8j", 0.1887, 0.3589, 0], ["Mg", "4a", 0, 0, 0.25], ["Sb", "8j", 0.2141, 0.1128, 0]], "relaxed_in": "r²SCAN+rVV10", "starting_structure": "a guess, made by putting other elements into another crystal's structure, and relaxing or resizing it with learned potentials"}, "values": {"electronic_permittivity": 8.53, "refractive_index": 2.92, "principal_refractive_indices": [2.851, 2.873, 3.032], "birefringence": 0.181, "reflectance_below_the_gap": 0.24, "electronic_polarisability_Å3_per_formula_unit": 32.0, "electronic_permittivity_tensor": [[8.13, 0, 0], [0, 8.25, 0], [0, 0, 9.2]], "born_charges_e": [{"site": "Ba", "mean": 2.56, "tensor": [[2.52, 0.42, 0], [0.03, 2.53, 0], [0, 0, 2.62]]}, {"site": "Mg", "mean": 1.59, "tensor": [[1.41, 0, 0], [0, 1.23, 0], [0, 0, 2.12]]}, {"site": "Sb", "mean": -3.35, "tensor": [[-3.23, -0.55, 0], [-0.52, -3.15, 0], [0, 0, -3.68]]}]}, "ground_state": {"method": "r²SCAN+rVV10", "program": "dft", "energy_above_hull_meV_per_atom": 0, "magnetic_order": "none"}, "notes_on_the_results": {"notes": ["Where the gap without exact exchange is narrow or closed, as it is here, HSE06's electronic permittivity can be far off."]}, "run_times": {"this_property": ["HSE06 single point (10 atoms, 3×3×3 k-mesh): 18 s on 16 vCPUs (AMD EPYC).", "HSE06 DFPT permittivity and Born charges with their ground state (10 atoms, 3×3×3 k-mesh, 6×6×6 k-mesh for the field's response in a reduced basis, 8×8×8 k-mesh for the sum of the electric susceptibility, 2×2×2 k-mesh for the exact exchange in that response): 26 min on 32 vCPUs (AMD EPYC).", "Together these used 14 vCPU-hours."]}}